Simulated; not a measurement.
{"material": "Ni₅Ga₃ on Ga₂AsP(001)", "family": "metallic compounds on III–V and II–VI semiconductors", "design": {"semiconductor": "Ga2AsP", "face": "(001)", "contact": "Ni5Ga3"}, "name": "Ni₅Ga₃ on Ga₂AsP(001)", "semiconductor": "Ga2AsP", "semiconductor_face": "(001)", "contact": "Ni5Ga3", "contact_structure": "relaxed from COD 1523251", "contact_space_group": "Cmmm", "spin": "none, so any magnetic order is left out", "terminating_element": null, "segregated_element": null, "method": "Periodic cells of alternating semiconductor and contact, each with two interfaces and its own orientation of the contact, which takes the strain. The learned potential PET-MAD chose each cell's endings and arrangement. Our DFT code then relaxed all but the semiconductor's middle in r²SCAN (PAW, 480 eV). A barrier joins r²SCAN's Fermi level to the bulk's HSE06 band edges through the electrostatic potential in that middle, with spin–orbit coupling in the valence edge. It and the interface energy are means of the cell's two interfaces. The interface energy is against the bulk semiconductor and the strained contact, whose strain energy is the learned potential's, at the chemical potentials given, and against the pure element for any added atoms. A relaxation has settled once its forces are under 0.12 eV/Å and the next step promises under 0.03 eV, or once they are under 0.35 eV/Å and two steps have gained under 0.03 eV.", "check_against_measurements": {"summary": "This method failed its comparison with measurements on such contacts. Against 47 published barriers of cleanly laid contacts on III–V crystals, nearly all pure metals and two on an antimony-covered face, it was 0.30 eV off (root mean square), and 0.19 eV too low on average. The difference between two contacts on one crystal was 0.22 eV off, which is worse than the 0.17 eV of predicting none, though the difference between two semiconductors under one metal did beat that. These compounds, the ordered alloys and interface energies are unchecked. So these values are this method's, and aren't known to be a real contact's.", "properties": {}}, "notes": ["with one cell, the barrier is that of the arrangement found, and another search could give a different one", "arsenic's chemical potential is against its layers as r²SCAN relaxed them, which lie much further apart than in grey arsenic", "every interface is clean and at 0 K; the search lets the outer 3 to 4 Å of each crystal mix, which for a reactive metal can take up most or all of the contact, as that may be only 11 Å thick", "the search is short and can miss the lowest arrangement, and the barriers have no image lowering or band bending", "the k-mesh is shifted to leave out the zone's centre, so states at a band's very edge aren't sampled; a negative barrier means that the Fermi level lies in the band, and its size is rough", "VASP supplied the band edges' small steps from the k-mesh to the true extrema, and the spin–orbit shift", "Ga₂AsP is an ordered crystal, which stands for the alloy with equal parts"], "electron_barrier_eV": 1.07, "hole_barrier_eV": 0.74, "hse06_band_gap_eV": 1.81, "interface_energy_J_per_m2": 0.53, "values_are": "means over the cells", "cells_without_a_result": 0, "barrier_standard_error_eV": 0.14, "barrier_standard_error_is": "from the 0.14 eV by which such a contact's cells usually scatter", "chemical_potentials_against_the_elements_eV": {"Ga": -0.48, "As": -0.48, "P": -0.48, "Ni": -0.29}, "cells": [{"contact_face": "(100)", "contact_strains_percent": [6.3, 5.7], "area_angstrom2": 61.8, "formula": "As20Ga60Ni45P20", "electron_barrier_eV": 1.07, "hole_barrier_eV": 0.74, "interface_energy_J_per_m2": 0.53, "k_mesh": [4, 4, 1], "largest_force_eV_per_angstrom": 0.049, "relaxation_settled": true, "thickest_mixed_layer_angstrom": 0.0, "contact_atoms": 69, "contact_atoms_over_3.6_angstrom_from_the_semiconductors": 46, "structure_from_the_learned_potential": {"lattice_angstrom": [[7.861, 0.0, 0.0], [0.0, 7.861, 0.0], [-1.964, -1.963, 39.439]], "species": ["Ni", "Ni", "Ni", "Ni", "Ni", "Ni", "Ga", "Ga", "Ga", "Ga", "Ni", "Ni", "Ga", "Ga", "Ni", "Ni", "Ni", "Ni", "Ni", "Ni", "Ni", "P", "P", "P", "P", "Ga", "Ga", "Ga", "Ga", "As", "As", "As", "As", "Ga", "Ga", "Ga", "Ga", "P", "P", "P", "P", "Ga", "Ga", "Ga", "Ga", "As", "As", "As", "As", "Ga", "Ga", "Ga", "Ga", "P", "P", "P", "P", "Ga", "Ga", "Ga", "Ga", "As", "As", "As", "As", "Ga", "Ga", "Ga", "Ga", "P", "P", "P", "P", "Ga", "Ga", "Ga", "Ga", "As", "As", "As", "As", "Ga", "Ga", "Ga", "Ga", "P", "P", "P", "P", "Ga", "Ga", "Ga", "Ga", "As", "As", "As", "As", "Ni", "Ni", "Ni", "Ni", "Ni", "Ni", "Ni", "Ga", "Ga", "Ga", "Ga", "Ga", "Ni", "Ga", "Ni", "Ni", "Ni", "Ni", "Ni", "Ni", "Ni", "Ni", "Ga", "Ga", "Ni", "Ni", "Ga", "Ga", "Ga", "Ga", "Ni", "Ni", "Ni", "Ni", "Ni", "Ni", "Ni", "Ni", "Ga", "Ga", "Ni", "Ni", "Ga", "Ga", "Ga", "Ga", "Ni", "Ni"], "cartesian_positions_angstrom": [[5.875, 1.913, -17.332], [1.985, 5.938, -17.328], [1.986, 1.916, -17.325], [5.876, 5.942, -17.332], [3.93, 3.925, -17.193], [0.001, 3.927, -17.187], [5.881, 3.928, -15.963], [1.978, 3.928, -15.959], [-0.001, 1.774, -15.834], [-0.0, 6.087, -15.831], [5.876, 7.859, -15.744], [1.988, 7.859, -15.745], [3.931, 6.182, -15.692], [3.932, 1.673, -15.69], [0.0, 3.929, -14.433], [3.931, 3.924, -14.415], [5.937, 5.803, -14.36], [1.927, 5.804, -14.359], [1.926, 2.053, -14.358], [5.938, 2.054, -14.358], [0.003, 0.005, -14.142], [5.764, 7.858, -13.48], [2.102, 7.857, -13.481], [5.899, 3.93, -13.205], [1.961, 3.93, -13.205], [3.932, 7.861, -11.933], [-0.007, 7.855, -11.842], [-0.001, 3.926, -11.791], [3.93, 3.93, -11.79], [3.932, 1.926, -10.429], [3.932, 5.933, -10.429], [0.001, 1.937, -10.4], [0.001, 5.914, -10.399], [1.975, 1.952, -8.971], [1.975, 5.908, -8.97], [5.888, 1.953, -8.97], [5.888, 5.908, -8.97], [5.892, 3.93, -7.639], [1.97, 3.93, -7.64], [1.967, 7.86, -7.617], [5.894, 7.861, -7.617], [0.001, 0.001, -6.271], [7.862, 3.932, -6.284], [3.931, 7.862, -6.27], [3.931, 3.932, -6.28], [0.0, 1.965, -4.842], [0.0, 5.896, -4.842], [3.93, 1.965, -4.842], [3.93, 5.896, -4.842], [5.896, 1.965, -3.402], [5.896, 5.896, -3.402], [1.965, 1.965, -3.402], [1.965, 5.896, -3.402], [5.896, 0.0, -2.06], [5.896, 3.931, -2.06], [1.965, 7.862, -2.06], [1.965, 3.931, -2.06], [0.0, 0.0, -0.719], [7.861, 3.931, -0.719], [3.93, 7.862, -0.719], [3.93, 3.931, -0.719], [0.0, 1.965, 0.719], [0.0, 5.896, 0.719], [3.93, 1.965, 0.719], [3.93, 5.896, 0.719], [5.896, 1.965, 2.159], [5.896, 5.896, 2.159], [1.965, 1.965, 2.159], [1.965, 5.896, 2.159], [5.896, 0.0, 3.501], [5.896, 3.931, 3.501], [1.965, 7.862, 3.501], [1.965, 3.931, 3.501], [0.0, 0.0, 4.842], [7.861, 3.931, 4.842], [3.93, 7.862, 4.842], [3.93, 3.931, 4.842], [-0.001, 1.965, 6.292], [-0.0, 5.895, 6.293], [3.93, 1.965, 6.278], [3.929, 5.895, 6.271], [1.981, 5.897, 7.718], [5.879, 5.897, 7.718], [1.974, 1.966, 7.722], [5.885, 1.965, 7.722], [2.016, 3.934, 9.068], [5.84, 3.934, 9.068], [5.842, 7.857, 9.069], [2.017, 7.858, 9.069], [-0.001, 7.848, 10.273], [-0.002, 3.943, 10.271], [3.928, 3.922, 10.53], [3.929, 0.011, 10.531], [0.002, 1.966, 11.767], [0.003, 5.893, 11.81], [3.932, 5.897, 11.953], [3.932, 1.966, 12.008], [5.993, 1.964, 13.057], [1.869, 1.962, 13.059], [0.001, 7.84, 13.124], [0.001, 3.952, 13.131], [5.971, 5.895, 13.242], [1.89, 5.893, 13.244], [3.931, 1.963, 14.464], [5.825, 0.15, 14.524], [2.037, 3.776, 14.524], [2.035, 0.149, 14.524], [5.822, 3.777, 14.522], [3.93, 5.896, 14.552], [0.002, 1.961, 14.625], [-0.001, 5.896, 14.747], [2.035, 5.895, 15.92], [5.825, 5.895, 15.921], [-0.0, 3.888, 16.075], [-0.0, 0.038, 16.083], [3.93, 3.908, 16.111], [3.93, 0.02, 16.113], [2.005, 1.963, 16.18], [5.858, 1.964, 16.179], [1.956, 4.139, 17.584], [5.905, 4.139, 17.582], [0.002, 5.892, 17.551], [3.93, 5.894, 17.619], [1.957, 7.65, 17.585], [5.903, 7.651, 17.583], [0.001, 1.966, 17.56], [3.932, 1.965, 17.607], [1.954, 1.965, 18.923], [5.911, 1.965, 18.926], [-0.002, 7.866, 19.084], [3.932, 7.869, 19.09], [-0.001, 3.924, 19.091], [3.932, 3.92, 19.093], [1.956, 5.893, 19.25], [5.909, 5.894, 19.246], [1.964, 0.21, 20.592], [5.898, 0.21, 20.598], [0.0, 1.962, 20.614], [3.933, 1.963, 20.612], [1.965, 3.718, 20.594], [5.897, 3.719, 20.598], [0.004, 5.897, 20.588], [3.93, 5.896, 20.574], [1.97, 5.895, 21.975], [5.895, 5.896, 21.952]]}, "structure_relaxed_in_r2scan": {"lattice_angstrom": [[7.861, 0.0, 0.0], [0.0, 7.861, 0.0], [-1.968, -1.965, 39.447]], "species": ["Ni", "Ni", "Ni", "Ni", "Ni", "Ni", "Ga", "Ga", "Ga", "Ga", "Ni", "Ni", "Ga", "Ga", "Ni", "Ni", "Ni", "Ni", "Ni", "Ni", "Ni", "P", "P", "P", "P", "Ga", "Ga", "Ga", "Ga", "As", "As", "As", "As", "Ga", "Ga", "Ga", "Ga", "P", "P", "P", "P", "Ga", "Ga", "Ga", "Ga", "As", "As", "As", "As", "Ga", "Ga", "Ga", "Ga", "P", "P", "P", "P", "Ga", "Ga", "Ga", "Ga", "As", "As", "As", "As", "Ga", "Ga", "Ga", "Ga", "P", "P", "P", "P", "Ga", "Ga", "Ga", "Ga", "As", "As", "As", "As", "Ga", "Ga", "Ga", "Ga", "P", "P", "P", "P", "Ga", "Ga", "Ga", "Ga", "As", "As", "As", "As", "Ni", "Ni", "Ni", "Ni", "Ni", "Ni", "Ni", "Ga", "Ga", "Ga", "Ga", "Ga", "Ni", "Ga", "Ni", "Ni", "Ni", "Ni", "Ni", "Ni", "Ni", "Ni", "Ga", "Ga", "Ni", "Ni", "Ga", "Ga", "Ga", "Ga", "Ni", "Ni", "Ni", "Ni", "Ni", "Ni", "Ni", "Ni", "Ga", "Ga", "Ni", "Ni", "Ga", "Ga", "Ga", "Ga", "Ni", "Ni"], "cartesian_positions_angstrom": [[5.883, 1.912, -17.329], [1.98, 5.939, -17.322], [1.981, 1.921, -17.321], [5.884, 5.948, -17.328], [3.933, 3.929, -17.228], [-0.0, 3.93, -17.211], [5.877, 3.93, -15.977], [1.987, 3.93, -15.978], [-0.001, 1.768, -15.823], [-0.001, 6.094, -15.822], [5.864, 7.861, -15.73], [2.003, 7.861, -15.738], [3.934, 6.182, -15.674], [3.935, 1.677, -15.673], [0.001, 3.93, -14.41], [3.933, 3.929, -14.393], [5.949, 5.8, -14.349], [1.916, 5.799, -14.355], [1.915, 2.061, -14.356], [5.949, 2.06, -14.348], [0.005, 0.002, -14.176], [5.791, 7.86, -13.437], [2.077, 7.86, -13.444], [5.9, 3.93, -13.189], [1.964, 3.93, -13.19], [3.932, 7.862, -11.956], [0.001, 7.862, -11.859], [0.003, 3.931, -11.792], [3.931, 3.931, -11.792], [3.931, 1.923, -10.435], [3.931, 5.938, -10.435], [0.002, 1.942, -10.407], [0.002, 5.92, -10.407], [1.975, 1.955, -8.977], [1.975, 5.906, -8.977], [5.888, 1.955, -8.978], [5.888, 5.906, -8.978], [5.891, 3.931, -7.64], [1.97, 3.931, -7.639], [1.968, 7.862, -7.62], [5.894, 7.862, -7.621], [0.0, -0.0, -6.281], [7.861, 3.931, -6.291], [3.931, 7.861, -6.278], [3.931, 3.931, -6.286], [0.0, 1.965, -4.842], [0.0, 5.896, -4.842], [3.93, 1.965, -4.842], [3.93, 5.896, -4.842], [5.896, 1.965, -3.402], [5.896, 5.896, -3.402], [1.965, 1.965, -3.402], [1.965, 5.896, -3.402], [5.896, 0.0, -2.06], [5.896, 3.931, -2.06], [1.965, 7.862, -2.06], [1.965, 3.931, -2.06], [0.0, 0.0, -0.719], [7.861, 3.931, -0.719], [3.93, 7.862, -0.719], [3.93, 3.931, -0.719], [0.0, 1.965, 0.719], [0.0, 5.896, 0.719], [3.93, 1.965, 0.719], [3.93, 5.896, 0.719], [5.896, 1.965, 2.159], [5.896, 5.896, 2.159], [1.965, 1.965, 2.159], [1.965, 5.896, 2.159], [5.896, 0.0, 3.501], [5.896, 3.931, 3.501], [1.965, 7.862, 3.501], [1.965, 3.931, 3.501], [0.0, 0.0, 4.842], [7.861, 3.931, 4.842], [3.93, 7.862, 4.842], [3.93, 3.931, 4.842], [-0.001, 1.965, 6.296], [-0.001, 5.896, 6.293], [3.929, 1.965, 6.279], [3.929, 5.896, 6.267], [1.981, 5.896, 7.724], [5.877, 5.896, 7.724], [1.974, 1.965, 7.736], [5.884, 1.965, 7.735], [2.021, 3.94, 9.074], [5.834, 3.939, 9.074], [5.835, 7.853, 9.075], [2.02, 7.852, 9.075], [-0.003, 7.849, 10.276], [-0.003, 3.944, 10.273], [3.928, 3.914, 10.549], [3.928, 0.017, 10.549], [-0.002, 1.967, 11.741], [-0.004, 5.894, 11.818], [3.93, 5.896, 11.963], [3.928, 1.965, 12.006], [6.004, 1.965, 13.056], [1.852, 1.965, 13.056], [-0.002, 7.849, 13.121], [-0.002, 3.943, 13.128], [5.972, 5.895, 13.229], [1.885, 5.895, 13.226], [3.928, 1.965, 14.456], [5.838, 0.152, 14.516], [2.021, 3.777, 14.516], [2.019, 0.152, 14.516], [5.836, 3.777, 14.516], [3.928, 5.896, 14.541], [-0.003, 1.963, 14.641], [-0.002, 5.897, 14.751], [2.036, 5.896, 15.916], [5.821, 5.896, 15.92], [-0.002, 3.892, 16.084], [-0.002, 0.038, 16.089], [3.927, 3.92, 16.094], [3.927, 0.01, 16.092], [1.993, 1.964, 16.179], [5.865, 1.965, 16.178], [1.955, 4.14, 17.586], [5.901, 4.137, 17.584], [-0.0, 5.894, 17.551], [3.927, 5.896, 17.617], [1.957, 7.651, 17.587], [5.899, 7.654, 17.584], [-0.0, 1.966, 17.572], [3.928, 1.964, 17.59], [1.957, 1.965, 18.928], [5.9, 1.965, 18.924], [-0.004, 7.862, 19.093], [3.929, 7.879, 19.083], [-0.003, 3.929, 19.096], [3.929, 3.912, 19.081], [1.94, 5.895, 19.255], [5.917, 5.895, 19.248], [1.962, 0.2, 20.599], [5.895, 0.206, 20.595], [-0.004, 1.964, 20.608], [3.931, 1.965, 20.611], [1.963, 3.729, 20.6], [5.894, 3.724, 20.595], [0.002, 5.896, 20.607], [3.923, 5.895, 20.562], [1.975, 5.896, 21.992], [5.88, 5.896, 21.951]]}}], "notes_on_the_results": {"notes": ["the chemical potentials given are in the middle of the range that the two crystals allow; the search could add or remove atoms at those, as if from a reservoir, and the interface energy includes what that gained; had the two crystals been their only source, with pure elements left over, the same cells would give about 1.0 J/m², or less if those elements reacted in turn"]}, "run_times": ["structure search with the learned potential PET-MAD, 4 runs (145 to 249 atoms): 1,061 to 2,121 s each on 16 vCPUs (AMD EPYC).", "r²SCAN relaxation in our DFT code (145 atoms): 153 s on 16 vCPUs (AMD EPYC).", "r²SCAN single point in our DFT code (145 atoms): 1,331 s on 16 vCPUs (AMD EPYC)."]}